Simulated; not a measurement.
{"formula": "Pt3In2", "space_group": "P6_3/mmc", "property": "vacancy", "of": {"defect": "In vacancy", "site": ["In", "2b", 0, 0, 0.25], "charge": 0}, "method": {"name": "r²SCAN supercell, relaxed in a fixed cell", "program": "dft", "known_error": "In 25 pure metals the vacancy's energy was 0.3 eV from the measured one on average and up to 1.1 eV off; no alloy or metallic compound was checked, and of magnetic compounds only two oxides, whose O vacancies were 0.3 and 0.9 eV too high."}, "notes": ["It is in a supercell of 60 atoms that repeats every 9.7 Å.", "In the compound the chemical potential of In is at most its element's, and wherever it is lower, the vacancy costs less by as much.", "An element's sites are numbered in the order in which the structure lists them.", "The values leave out spin–orbit coupling."], "values": {"formation_energy_with_its_atom_put_in_its_element_eV": 2.9, "the_same_with_no_atom_moved_eV": 3.17, "element_as": "tetragonal In (space group I4/mmm)", "change_of_net_moment_muB": 0.0}, "structure": {"cell": {"a": 5.613, "c": 13.825}, "sites": [["Pt", "12k", 0.1657, 0.3314, 0.0905], ["In", "2b", 0, 0, 0.25], ["In", "2c", "1/3", "2/3", 0.25], ["In", "4f", "1/3", "2/3", 0.5824]], "relaxed_in": "r²SCAN", "starting_structure": "a calculated one from the Materials Project"}, "ground_state": {"method": "r²SCAN", "program": "dft", "energy_above_hull_meV_per_atom": 0, "magnetic_order": "none"}, "notes_on_the_results": {"notes": ["Of the sites that DFT relaxed, the cheapest is In1.", "Relaxing moves the nearest atoms: 6 Pt by 0.04 Å outwards on average; 3 In by 0.23 Å inwards on average.", "A learned potential (PET-OMat) gave DFT its first guesses, and found no other low minimum by pushing the atoms around this vacancy. Also relaxed: In3, 0.21 eV higher (its largest move is Pt's 0.08 Å); In2, 0.44 eV higher (its largest move is In's 0.29 Å)."]}, "run_times": {"this_property": ["The learned potential PET-OMat, relaxations of a supercell with a vacancy (59 atoms, 3 defect positions): 35 s on 16 vCPUs (AMD EPYC).", "r²SCAN relaxation in a fixed cell, 4 runs (18 k-points): from 5.1 min (59 atoms, 4 steps) to 9.5 min (60 atoms, 3 steps) on 16 vCPUs, summing to 29 min.", "r²SCAN single point, 11 runs: from 33 s (20 atoms, 540 k-points) to 5.3 min (59 atoms, 18 k-points, spin-polarised) on 16 vCPUs, summing to 32 min.", "r²SCAN single point (20 atoms, 54 k-points): 11 s on 4 vCPUs (AMD EPYC).", "Together these used 16 vCPU-hours.", "Its runs, timed or not, include those on the perfect crystal, but not any shared ones behind its element's energy."]}}